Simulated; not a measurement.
{"formula": "RbMnSbI6", "space_group": "P312", "property": "magnetic ground state among collinear orders", "method": {"name": "r²SCAN+U+rVV10 (U = 1.7 eV on Mn)", "program": "dft", "known_error": "On oxides and halides with a U in our tests, it told rightly whether a magnet has a net moment or is an antiferromagnet in 158 of 184, missed measured ordered moments by 0.3 μB on average, and gave an order to 10 of 11 that really have none. Its competing phases and elements may have used any of our builds. Put on one zero, their energies agreed within 0.13 meV per atom in nine of ten, but about one magnetic run in fifty ended in another state."}, "notes": ["The moments are spins alone, and a site's is that within a sphere whose radius is about 0.4 of its atom's shortest bond.", "The values with spin–orbit coupling rest on a further run, with no atom moved and the spins started along c. All the others leave it out.", "In our tests on five chlorides and bromides, the gap in r²SCAN with a U was up to 1.5 eV too narrow.", "With spin–orbit coupling a gap in r²SCAN+U+rVV10 is usually too narrow, so it needn't be nearer the real one than the gap without."], "caution": "Some of these results are doubtful; see the notes after them.", "structure": {"cell": {"a": 7.66, "c": 7.75}, "sites": [["Rb", "1a", 0, 0, 0], ["Mn", "1d", "1/3", "2/3", 0.5], ["Sb", "1f", "2/3", "1/3", 0.5], ["I", "6l", 0.0112, 0.377, 0.7225]], "relaxed_in": "r²SCAN+U+rVV10 (U = 1.7 eV on Mn)", "starting_structure": "a calculated one from the Alexandria database"}, "values": {"magnetic_order": "antiferromagnetic", "kind_of_order_is_decided_in_this_method": true, "net_moment_μB_per_formula_unit": 0.0, "site_moments_μB": {"Mn": [4.63, -4.63]}, "with_spin_orbit": {"sizes_of_spin_moments_μB": {"Mn": 4.62}}, "without_it_on_the_same_k_points": {"sizes_of_spin_moments_μB": {"Mn": 4.63}}, "list_of_orders": [{"order": "the ground state's order (spins opposed in 2/3 of the Mn–Mn pairs at 7.66 Å and all at 7.75 Å)", "energy_meV_per_magnetic_atom": -0.7}, {"order": "spins opposed in 2/3 of the Mn–Mn pairs at 7.66 Å and none at 7.75 Å", "energy_meV_per_magnetic_atom": -0.6}, {"order": "spins opposed in none of the Mn–Mn pairs at 7.66 Å and all at 7.75 Å", "energy_meV_per_magnetic_atom": -0.2}, {"order": "parallel spins", "energy_meV_per_magnetic_atom": 0}]}, "ground_state": {"method": "r²SCAN+U+rVV10", "program": "dft", "energy_above_hull_meV_per_atom": 48}, "notes_on_the_results": {"notes": ["By their coarse meshes of k-points, the list's energies can be several meV off.", "Spins are opposed in 2/3 of the Mn–Mn pairs at 7.66 Å and in all at 7.75 Å. The spins form alternating (101) layers, 5.0 Å apart. With its spins parallel, the net moment is 5.00 μB per formula unit, which counts the spin outside the spheres too. The spins lie 7.7 Å or more apart and hardly couple, so they would be paramagnetic at all but the lowest temperatures.", "This is the lowest state found from four collinear starts. The list's distances and energies, per Mn, are from rougher runs with fewer k-points, on the structure relaxed from parallel spins. With the full k-points, and relaxed only where that promised a gain, this state lies 0.6 meV per Mn below parallel spins. Relaxing this order promised next to no gain, so its structure is the one to which the parallel start relaxed.", "The ground state's band edges weren't searched for again with spin–orbit coupling, so its gap with that may be too wide."]}}